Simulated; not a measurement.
{"material": "perovskite BaTiO₃ with 1 Sc for Ti and 1 F for O in 8 formula units, in the lowest arrangement found, stress-free", "wanted": "its permittivity, soft modes and gap, as a capacitor's dielectric", "series": ["perovskite ATiO₃ with 1 Sc for Ti and 1 F for O in 8 formula units, in the lowest arrangement found, stress-free: A changes", "perovskite BaTiO₃ with 1 M for Ti and 1 F for O in 8 formula units, in the lowest arrangement found, stress-free: M changes", "perovskite BaTiO₃ with 1 Sc for Ti in 8 formula units, made neutral, in the lowest arrangement found, stress-free: what makes it neutral changes", "perovskite BaMO₃ with 1 Sc for M and 1 F for O in 8 formula units, in the lowest arrangement found, stress-free: M changes"], "method": "Plane-wave PAW DFT in VASP 6.6.1 (a patched build, r10), at 0 K and without spin, in a neutral periodic cell, Ba₈Ti₇ScO₂₃F. It has a cutoff of 600 eV, mostly the GW potentials, a correction for Pulay stress, and 8 k-points, moved a quarter of a step off Γ. The learned potential PET-MAD relaxed all 3 distinct arrangements of the added and missing atoms. It then searched for distortions from 40 shaken starts, and PBEsol relaxed its lowest 3 minima and went on from the lowest. Each functional relaxed the atoms and the lattice itself, and went on downhill wherever a vibration at Γ was unstable, alone or with a strain, whose stiffness was taken from the learned potential. So only distortions with this cell's period were tried. Force constants are by central differences: along all 117 directions in PBEsol, and along the soft and polar ones (14 in r²SCAN+rVV10 and 15 in the LDA) in the others, with PBEsol's between the rest. Optical permittivities and Born charges are by perturbation theory, which VASP doesn't have for meta-GGAs. So each permittivity that is labelled r²SCAN+rVV10 has that functional's structure and forces, but PBEsol's optical part and Born charges on that structure. For fields of 1 MV/cm, the atoms are relaxed at fixed strain under the field's forces on their zero-field Born charges, with the symmetry that the field leaves. Gaps are on a finer mesh through Γ. A hybrid's is for the r²SCAN+rVV10 structure, as PBEsol's gap there plus the hybrid's change from it on a coarse mesh. The dielectric-dependent hybrid is PBE0 with its share of exact exchange set to 1 over PBEsol's mean optical permittivity there.", "definitions": "Permittivities are relative and at fixed strain, for one domain with classical ions at 0 K, and have no part from moving walls, hopping defects or carriers. a, b and c are the conventional axes of the ideal perovskite structure, as this cell deforms them. Where it shears them, values along a, b and c are along the three perpendicular directions that lie nearest to them. A mean is a third of the trace. A numerical range is for every force constant being 0.1 eV/Å² stiffer or softer, and a permittivity is given as over a value where a direction that carries a dipole is too flat to resolve. The permittivity between two fields is the change in electric displacement over the change in field, each applied to the relaxed cell. An axis's soft mode is the lowest transverse vibration that gives at least a tenth of the ions' permittivity along it, or else the one that gives most. Where several give about a tenth, a slight change in the forces can change which that is. A negative frequency is an imaginary one. A polar distortion is one that allows a polarisation which the ions on their ideal sites wouldn't, and may be only a dopant's off-centring. Shifts are from the nearest ideal sites, less the anions' mean shift. Their polarisation has no part from the electrons, and includes that of the atoms that move around a dopant or vacancy, which isn't ferroelectricity. Space groups hold within 0.012 Å, and coordinations are Hoppe's effective ones. A cell's framework is the bonds of the cations on Ti's sites, up to 1.3 times each one's mean length. The cell counts as its phase while it keeps most of the ideal framework's bonds, gains few others, and keeps roughly its shape, so it may be tilted, distorted, or rebuilt around a dopant.", "known_errors": ["Against measurements, where the first method is judged by marks that were set beforehand. In these checks alone, a cell with any polar distortion counts as having a 1/ε of 0, since none of the measured crystals is ferroelectric.", "1/ε of titanates and KTaO₃ at room temperature, in r²SCAN+rVV10, PBEsol and the LDA: 5 values are off by a mean 46%, 61% and 32%, or with signs −43%, −61% and −12% (mark 20%). That misses. Scored again afterwards, with each polar cell's own permittivity: 5 values are off by a mean 36%, 42% and 32%, or with signs −33%, −41% and −12%.", "1/ε of rutile, titanates and BaZrO₃ under 50 K, in r²SCAN+rVV10, PBEsol and the LDA: 6 values are off by a mean 32%, 49% and 31%, or with signs −27%, −49% and −2.7% (mark 20%). That misses.", "1/ε between undoped oxides or their axes, in r²SCAN+rVV10, PBEsol and the LDA: 20 changes are off by 23%, 24% and 26% of their mean size (mark 50%); the sign is right in 20, 20 and 20 of 20 (mark 80%). That passes. Scored again afterwards, with each polar cell's own permittivity: 20 changes are off by 24%, 26% and 26% of their mean size; the sign is right in 20, 19 and 20 of 20.", "1/ε with doping or alloying, in rutile, perovskites and MgO, where Al in rutile has only a sign, in r²SCAN+rVV10, PBEsol and the LDA: 7 changes are off by 132%, 122% and 136% of their mean size (mark 50%); the sign is right in 8, 5 and 7 of 10 (mark 80%). That misses. Scored again afterwards, with each polar cell's own permittivity: 7 changes are off by 62%, 72% and 63% of their mean size; the sign is right in 8, 6 and 7 of 10.", "Whether a crystal, alloy or strained film is ferroelectric when cold, in r²SCAN+rVV10, PBEsol and the LDA: it's right in 17, 15 and 17 of 19 (mark 80%). That passes.", "SrTiO₃'s permittivity between ±1 MV/cm at room temperature, from a fit that is probably extrapolated, and which of two directions in rutile a field lowers more, in r²SCAN+rVV10, PBEsol and the LDA: 1 value is off by 39%, 54% and 17%, or with signs 39%, 54% and 17% (mark 30%); the sign is right in 1, 1 and 1 of 1 (mark 100%). That misses.", "Undoped oxides' soft modes at room temperature, in r²SCAN+rVV10, PBEsol and the LDA: 11 values are off by a mean 17%, 27% and 15%, or with signs −14%, −27% and −9% (mark 15%). That misses.", "Undoped oxides' lattice constants at room temperature, in r²SCAN+rVV10, PBEsol and the LDA: 12 values are off by a mean 0.2%, 0.3% and 1.2%, or with signs −0.2%, −0.3% and −1.2% (mark 0.5%). That passes.", "Undoped oxides' optical permittivity, which for the first method is PBEsol's on its structure, in r²SCAN+rVV10, PBEsol and the LDA: 7 values are off by a mean 15%, 16% and 15%, or with signs 15%, 16% and 15% (mark 10%). That misses.", "Undoped oxides' gaps, mostly optical ones, in HSE06, the dielectric-dependent hybrid, r²SCAN+rVV10, PBEsol and the LDA: 18 values are off by a mean 8%, 6%, 29%, 42% and 40%, or with signs −2.6%, 3.0%, −29%, −42% and −40% (mark 10%); 11 changes are off by 38%, 20%, 38%, 48% and 43% of their mean size (mark 50%); the sign is right in 10, 11, 10, 9 and 10 of 11 (mark 80%). That passes.", "A ferroelectric cell's permittivity is that of one frozen domain. So a dopant or strain that makes it more polar can lower it here, and yet raise it at room temperature, by bringing the Curie point nearer. No such permittivity has a check against measurements.", "A finer k-mesh moved a soft mode's force constant by up to 0.1 eV/Å² in rutile, anatase and SrTiO₃, which is about 3% of a permittivity of 100, and 30% of one of 1,000. Equivalent axes can differ by as much. Four cases were repeated whole on finer meshes, which moved their gaps by under 1%.", "In the first 63 repeats in Quantum ESPRESSO, with other potentials, PBEsol's 1/ε differed by a median 3%. Soft crystals differed more: KTaO₃'s permittivity was about 330 here and 2,500 there, and BaO's 109 and 75.", "A doped cell is one arrangement, and not an average over them. So the arrangement, and the cell's shape, can decide the sign of a change, and of a trend with the share.", "The learned potential slightly favours polar forms. Of the first 135 cells that were searched again from another seed, two ended lower, by 1 and 4 meV per formula unit. "], "doubts": ["Some of these results are doubtful; see the notes after them."], "static_permittivity_along_a_b_c": {"r²SCAN+rVV10": [50.6, 28.7, 50.6], "PBEsol": [57.7, 32.0, 57.7], "LDA": [89.9, 39.6, 89.9]}, "mean_static_permittivity": {"r²SCAN+rVV10": 43.3, "PBEsol": 49.1, "LDA": 73.1}, "principal_static_permittivities": {"r²SCAN+rVV10": [24.7, 47.2, 57.9], "PBEsol": [28.0, 53.7, 65.7], "LDA": [35.1, 81.2, 103]}, "optical_permittivity_along_a_b_c": {"PBEsol on the r²SCAN+rVV10 structure": [5.71, 5.33, 5.71], "PBEsol": [5.75, 5.38, 5.75], "LDA": [5.95, 5.56, 5.95]}, "along c (the most polarisable axis in PBEsol)": {"static_permittivity's_numerical_range": {"r²SCAN+rVV10": [49.6, 51.7], "PBEsol": [56.3, 59.1], "LDA": [86.6, 93.4]}, "permittivity_between_fields_of_±1_MV_per_cm": {"r²SCAN+rVV10": 217, "PBEsol": 218, "LDA": 197}, "polarisation_gained_in_each_field_uC_per_cm2": {"r²SCAN+rVV10": [34.38, 3.79], "PBEsol": [34.17, 4.23], "LDA": [29.12, 5.55]}, "energy_stored_in_each_field_J_per_cm3": {"r²SCAN+rVV10": [5.0, 1.8], "PBEsol": [4.95, 2.0], "LDA": [3.93, 2.52]}}, "soft_mode_along_a_b_c_per_cm": {"r²SCAN+rVV10": [211, 163, 211], "PBEsol": [156, 151, 156], "LDA": [136, 150, 136]}, "its_share_of_the_ions'_permittivity": {"r²SCAN+rVV10": [0.31, 0.34, 0.31], "PBEsol": [0.18, 0.4, 0.18], "LDA": [0.38, 0.13, 0.38]}, "the_cell's_lowest_and_highest_optical_vibration_per_cm": {"PBEsol": [93, 783]}, "gap_eV": {"r²SCAN+rVV10": 2.58, "PBEsol": 2.17, "LDA": 2.0, "HSE06": 3.71, "dielectric-dependent hybrid": 3.81}, "dielectric-dependent_hybrid's_share_of_exact_exchange": 0.179, "space_group": {"r²SCAN+rVV10": "Cm, with a polar distortion", "PBEsol": "Cm, with a polar distortion", "LDA": "Cm, with a polar distortion"}, "a_b_c_A": {"r²SCAN+rVV10": [4.006, 4.069, 4.006], "PBEsol": [3.992, 4.054, 3.992], "LDA": [3.954, 4.002, 3.954]}, "angles_deg": {"r²SCAN+rVV10": [90.2, 90.1, 89.8], "PBEsol": [90.2, 90.1, 89.8], "LDA": [90.1, 90.0, 89.9]}, "volume_per_formula_unit_A3": {"r²SCAN+rVV10": 65.3, "PBEsol": 64.6, "LDA": 62.56}, "mean_polar_shift_of_Ti_along_a_b_c_A": {"r²SCAN+rVV10": [0.085, 0.151, -0.085], "PBEsol": [0.081, 0.148, -0.081], "LDA": [0.06, 0.124, -0.06]}, "polarisation_of_the_ions'_shifts_by_formal_charges_uC_per_cm2": {"r²SCAN+rVV10": 21.3, "PBEsol": 21.3, "LDA": 17.4}, "mean_angle_at_the_anions_that_join_octahedra_deg": {"r²SCAN+rVV10": 172.9, "PBEsol": 172.9, "LDA": 174.3}, "what_explains_them_in_r²SCAN+rVV10": {"by_element": {"Ba": {"mean_bond_A": 2.844, "shortest_bond_A": 2.757, "coordination": 11.9, "largest_shift_A": 0.13, "mean_PBEsol_born_charge_along_a_b_c_e": [2.75, 2.87, 2.75]}, "Ti": {"mean_bond_A": 1.944, "shortest_bond_A": 1.811, "coordination": 5.0, "largest_shift_A": 0.22, "mean_PBEsol_born_charge_along_a_b_c_e": [6.17, 5.48, 6.17]}, "Sc": {"mean_bond_A": 2.081, "shortest_bond_A": 2.044, "coordination": 6.0, "largest_shift_A": 0.05, "mean_PBEsol_born_charge_along_a_b_c_e": [5.42, 4.04, 5.42]}, "O": {"largest_shift_A": 0.1, "mean_PBEsol_born_charge_along_a_b_c_e": [-3.01, -2.74, -3.01]}, "F": {"largest_shift_A": 0.06, "mean_PBEsol_born_charge_along_a_b_c_e": [-1.42, -2.32, -1.42]}}, "framework's_bonds": {"ideal": 48, "lost": 0, "new": 0}, "valence_edge": {"over_the_mean_potential_at_the_oxygen_cores_eV": 122.2, "elements'_shares": {"O": 0.99}}, "conduction_edge": {"over_the_mean_potential_at_the_oxygen_cores_eV": 124.78, "elements'_shares": {"Ti": 0.89, "O": 0.09}}}, "changes": {"from": "perovskite BaTiO₃, stress-free", "1000 over the mean static permittivity": {"r²SCAN+rVV10": 2.6, "PBEsol": 2.5, "LDA": 2.5, "methods_agree_on_the_sign": "yes"}, "the permittivity between fields of ±1 MV/cm along the most polarisable axis": {"r²SCAN+rVV10": 163.6, "PBEsol": 151.6, "LDA": -62.0, "methods_agree_on_the_sign": "no"}, "the gap, in eV": {"r²SCAN+rVV10": -0.17, "PBEsol": -0.15, "LDA": -0.13, "HSE06": -0.16, "dielectric-dependent hybrid": -0.07, "methods_agree_on_the_sign": "yes"}}, "r²SCAN+rVV10_structure": {"cell_A": [[8.012, 0.013, -0.006], [0.014, 8.138, -0.013], [-0.006, -0.013, 8.012]], "fractional_positions": {"Ba": "0.9996 0.0024 0.0004; 0.0002 0.0030 0.4956; 0.9993 0.5056 0.0007; 0.9998 0.5055 0.4941; 0.5044 0.0030 0.9998; 0.5034 0.0042 0.4966; 0.5059 0.5055 0.0002; 0.5053 0.5053 0.4947", "Ti": "0.2586 0.2608 0.2397; 0.2585 0.2670 0.7415; 0.2595 0.7660 0.2498; 0.7583 0.2609 0.2417; 0.7603 0.2608 0.7414; 0.7576 0.7631 0.2424; 0.7502 0.7660 0.7405", "Sc": "0.2503 0.7403 0.7497", "O": "0.2469 0.2442 0.0037; 0.9932 0.2458 0.2528; 0.2486 0.9943 0.2512; 0.2468 0.2443 0.5087; 0.9963 0.2442 0.7531; 0.2473 0.7481 0.0104; 0.9922 0.7478 0.2517; 0.2482 0.4863 0.2509; 0.2473 0.7486 0.4914; 0.9896 0.7481 0.7527; 0.2490 0.4892 0.7510; 0.7472 0.2458 0.0068; 0.4942 0.2460 0.2526; 0.7479 0.9925 0.2521; 0.7474 0.2460 0.5058; 0.4913 0.2443 0.7532; 0.7488 0.9943 0.7514; 0.7483 0.7478 0.0078; 0.4967 0.7479 0.2517; 0.7482 0.4898 0.2518; 0.7483 0.7479 0.5033; 0.5086 0.7486 0.7527; 0.7491 0.4863 0.7518", "F": "0.2476 0.0024 0.7524"}}, "notes_on_the_results": {"doubts": ["In r²SCAN+rVV10, PBEsol and the LDA a field of 1 MV/cm seems to switch the cell to another polarisation or form, which may even lie slightly lower, so the permittivity between the fields includes that jump, and may not be reversible.", "In r²SCAN+rVV10, PBEsol and the LDA the cell is polar, so its permittivity may be a frozen ferroelectric's, and far from that at room temperature."]}, "run_times": ["a search with the learned potential PET-MAD (40 atoms): 368 s on 16 vCPUs (AMD EPYC).", "PBEsol relaxation in VASP, 6 runs (40 atoms): 283 to 1,354 s each on 32 vCPUs (AMD EPYC, Intel Xeon).", "PBEsol forces on displaced atoms in VASP, 8 runs (40 atoms): 1,964 to 3,538 s each on 32 vCPUs (AMD EPYC, Intel Xeon).", "r²SCAN+rVV10 relaxation in VASP, 2 runs (40 atoms): 1,167 to 1,931 s each on 32 vCPUs (AMD EPYC).", "PBEsol permittivity and Born charges by perturbation theory in VASP, 2 runs (40 atoms): 2,235 to 3,168 s each on 32 vCPUs (Intel Xeon).", "r²SCAN+rVV10 forces on displaced atoms in VASP, 6 runs (40 atoms): 1,158 to 2,127 s each on 32 vCPUs (AMD EPYC, Intel Xeon).", "r²SCAN+rVV10 relaxation under constant forces in VASP, 10 runs (40 atoms): 1,521 to 2,546 s each on 32 vCPUs (AMD EPYC, Intel Xeon).", "r²SCAN+rVV10 levels on a fine mesh in VASP (40 atoms): 1,074 s on 32 vCPUs (AMD EPYC).", "PBEsol relaxation under constant forces in VASP, 3 runs (40 atoms): 731 to 1,275 s each on 32 vCPUs (AMD EPYC, Intel Xeon).", "PBEsol levels on a fine mesh in VASP, 2 runs (40 atoms): 566 to 575 s each on 32 vCPUs (AMD EPYC).", "LDA relaxation in VASP (40 atoms): 713 s on 32 vCPUs (AMD EPYC).", "LDA forces on displaced atoms in VASP, 2 runs (40 atoms): 558 to 1,494 s each on 32 vCPUs (Intel Xeon).", "LDA permittivity and Born charges by perturbation theory in VASP (40 atoms): 2,285 s on 32 vCPUs (AMD EPYC).", "LDA relaxation under constant forces in VASP, 3 runs (40 atoms): 458 to 1,268 s each on 32 vCPUs (AMD EPYC).", "LDA levels on a fine mesh in VASP (40 atoms): 450 s on 32 vCPUs (Intel Xeon).", "HSE06 single point in VASP (40 atoms): 1,009 s on 32 vCPUs (AMD EPYC).", "dielectric-dependent hybrid single point in VASP (40 atoms): 1,008 s on 32 vCPUs (AMD EPYC)."]}